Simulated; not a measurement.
{"formula": "Zn(H2PO2)2·H2O", "space_group": "P2_1/c", "property": "elastic stiffness", "method": {"name": "r²SCAN, from the stresses under strains of about 1% with the atoms relaxed, at 0 K", "program": "dft", "known_error": "In our tests of r²SCAN on semiconductors and insulators without moments, the bulk modulus was typically 6% from the measured one (167 crystals), and the shear modulus 4%, mostly too high (57)."}, "notes": ["The constants are the independent ones, in Voigt's notation, with x along a and y in the plane of a and b.", "The first three moduli are a polycrystal's, as Hill's means of Reuss's and Voigt's bounds, and they give the sound speeds and the Debye temperature. The hydrostatic bulk modulus is a single crystal's, in the limit of zero pressure. The minimum conductivity is Cahill's estimate of what vibrations alone would carry in the same solid fully disordered, at high temperature, and isn't the crystal's.", "An elastically stable crystal can still have unstable vibrations.", "The remaining notes are on the crystal's structure and ground state.", "The gap in r²SCAN is typically 20 to 30% too narrow, by our tests."], "caution": "Some of these results are doubtful; see the notes after them.", "structure": {"cell": {"a": 7.625, "b": 7.512, "c": 10.399, "beta": 105.15}, "sites": [["Zn", "4e", 0.1957, 0.0406, 0.1031], ["H", "4e", 0.1268, 0.6054, 0.1691], ["H", "4e", 0.1718, 0.0848, 0.4159], ["H", "4e", 0.1766, 0.6988, 0.4205], ["H", "4e", 0.3862, 0.6611, 0.4575], ["H", "4e", 0.4077, 0.1439, 0.8067], ["H", "4e", 0.3726, -0.0146, 0.6213], ["P", "4e", 0.0366, 0.1967, 0.34], ["P", "4e", 0.4704, 0.1306, 0.6911], ["O", "4e", 0.0348, 0.1332, 0.9196], ["O", "4e", 0.0626, 0.2197, 0.2011], ["O", "4e", 0.2798, 0.6635, 0.4933], ["O", "4e", 0.329, 0.5887, 0.7734], ["O", "4e", 0.417, 0.2016, 0.1075]], "relaxed_in": "r²SCAN", "starting_structure": "a measured one from the Crystallography Open Database"}, "values": {"bulk_modulus_GPa": 35.3, "shear_modulus_GPa": 12.5, "young_modulus_GPa": 33.5, "poisson_ratio": 0.34, "elastically_stable": true, "elastic_constants_GPa": {"C11": 65.6, "C12": 30.9, "C13": 24.5, "C22": 36.5, "C23": 31.6, "C33": 51.4, "C44": 16.6, "C55": 16.4, "C66": 19.8, "C15": -1.5, "C25": -0.6, "C35": -9.4, "C46": 0.2}, "density_g_per_cm3": 2.47, "hydrostatic_bulk_modulus_GPa": 34.2, "bulk_modulus_bounds_GPa": [34.2, 36.4], "shear_modulus_bounds_GPa": [10.0, 15.0], "universal_anisotropy_index": 2.6, "bulk_over_shear_modulus": 2.82, "young_moduli_along_x_y_z_GPa": [39.0, 11.1, 19.0], "linear_compressibilities_along_x_y_z_per_TPa": [4.49, 16.7, 8.1], "longitudinal_sound_speed_km_per_s": 4.59, "transverse_sound_speed_km_per_s": 2.25, "mean_sound_speed_km_per_s": 2.53, "debye_temperature_K": 346, "minimum_lattice_thermal_conductivity_W_per_m_K": 1.1}, "ground_state": {"method": "r²SCAN", "program": "dft", "energy_above_hull_meV_per_atom": 39, "magnetic_order": "none"}, "notes_on_the_results": {"notes": ["The crystal is so anisotropic that its polycrystal's shear modulus, and what follows from that, is only a rough guide."]}, "run_times": {"this_property": ["r²SCAN relaxation in a fixed cell for the elastic constants, 9 runs (56 atoms, 36 k-points): from 25 s (5 steps) to 51 s (8 steps) on 16 vCPUs (AMD EPYC), summing to 6.4 min."]}}